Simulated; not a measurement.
{"formula": "Ti3Fe", "space_group": "Immm", "property": "magnetic moments under pressure", "method": {"name": "r²SCAN, from cells of slightly less and more volume with the shape and atoms relaxed, at 0 K", "program": "dft", "known_error": "In our tests of r²SCAN on three strongly magnetic metals, the net moment's fall with pressure was within 12% of the measured one in two of them, but three times too small in YFe₂, and in 29 crystals whose d ln m/d ln V was 1 or more, another meta-GGA found no magnetic order in half, and typically differed by a factor of two in the rest."}, "notes": ["The remaining notes are on the crystal's structure and ground state.", "r²SCAN puts the magnetic metals Cr, Fe and Co too low in energy beside many of their compounds, so one that has been made can seem unstable, most of all where that element is among its competing phases.", "r²SCAN can give a metal moments that are too large, or that the real one lacks, and can choose the wrong order."], "structure": {"cell": {"a": 3.071, "b": 4.425, "c": 8.89}, "sites": [["Ti", "2a", 0, 0, 0], ["Ti", "4j", 0.5, 0, 0.2811], ["Fe", "2c", 0.5, 0.5, 0]], "relaxed_in": "r²SCAN", "starting_structure": "a calculated one from the Alexandria database"}, "values": {"log_moment_slope_with_log_volume": 4.49, "hydrostatic_bulk_modulus_GPa": 120}, "ground_state": {"method": "r²SCAN", "program": "dft", "energy_above_hull_meV_per_atom": 37, "magnetic_order": "ferrimagnetic"}, "notes_on_the_results": {"notes": ["With 2% less and more volume (steps of 0.02 in ln V), and the shape and atoms relaxed, in the same magnetic order, the pressure changes by +2.50 and −2.32 GPa, which is a bulk modulus of 120 GPa. Each 1% of volume changes a by 0.39%, b by 0.34% and c by 0.28%.", "The integral of the spin density's size, which is 0.73 μB per atom, changes by −9.01% when squeezed and by +8.93% when stretched, so d ln m/d ln V is 4.49. The net moment changes by −0.017 and +0.023 μB per formula unit."]}, "run_times": {"this_property": ["r²SCAN relaxation in a fixed cell, 6 runs (4 atoms, 3,645 k-points, spin-polarised): from 17 s (1 step) to 35 s (3 steps) on 16 vCPUs (AMD EPYC), summing to 2.7 min."]}}